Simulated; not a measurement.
{"formula": "Zr(O2)(SO4)", "space_group": "Pnma", "property": "infrared spectrum", "method": {"name": "r²SCAN, from the harmonic vibrations at Γ and the Born charges", "program": "dft", "known_error": "In our tests of r²SCAN on 200 measured infrared and Raman lines of 41 crystals, half of the frequencies were within 1.6% and nine in ten within 7%, soft ones worst, but no intensity was compared with a measurement."}, "notes": ["By symmetry, the optical modes are 14Ag + 10B1g + 14B2g + 10B3g, seen in Raman spectra alone; 13B1u + 9B2u + 13B3u, seen in infrared spectra alone; and 10Au, seen in neither.", "Only a few kinds of bond are examined in naming a mode's motion, so it may also stretch others.", "The lines are at their harmonic, transverse frequencies, and a negative one is imaginary. Stability away from Γ wasn't calculated. Intensities are areas, averaged over directions and for a mole of the formula as it's written. A relative one has the largest as 100, and is null where symmetry forbids the line. Brackets give the direction of the field that is absorbed. Only the main shares of the kinetic energy are given.", "The remaining notes are on the crystal's structure and ground state.", "The gap in r²SCAN is typically 20 to 30% too narrow, by our tests."], "caution": "Some of these results are doubtful; see the notes after them.", "values": {"infrared_active_lines": 35, "strongest_line_cm-1": null, "as_calculated_for_the_unstable_structure": {"strongest_line_cm-1": 1111, "its_intensity_km_per_mol": 1619, "total_intensity_km_per_mol": 7929, "highest_polar_longitudinal_frequency_cm-1": 1278, "lines": [{"frequency_cm-1": -112, "symmetry": "B1g", "relative_intensity": null, "raman_active": true, "kinetic_energy": "O 100%", "motion": "turns O₂ groups"}, {"frequency_cm-1": -112, "symmetry": "B3g", "relative_intensity": null, "raman_active": true, "kinetic_energy": "O 100%", "motion": "turns O₂ groups"}, {"frequency_cm-1": -83, "symmetry": "Au", "relative_intensity": null, "raman_active": false, "kinetic_energy": "O 96%"}, {"frequency_cm-1": -60, "symmetry": "B2u (∥ b)", "relative_intensity": 0, "raman_active": false, "kinetic_energy": "O 97%", "motion": "shifts O₂ groups"}, {"frequency_cm-1": 69, "symmetry": "Au", "relative_intensity": null, "raman_active": false, "kinetic_energy": "O 52%, Zr 40%"}, {"frequency_cm-1": 88, "symmetry": "B1u (∥ c)", "relative_intensity": 0, "raman_active": false, "kinetic_energy": "O 71%, Zr 28%"}, {"frequency_cm-1": 94, "symmetry": "B3u (∥ a)", "relative_intensity": 0, "raman_active": false, "kinetic_energy": "Zr 51%, O 40%"}, {"frequency_cm-1": 94, "symmetry": "B3g", "relative_intensity": null, "raman_active": true, "kinetic_energy": "O 99%", "motion": "turns SO₄ groups"}, {"frequency_cm-1": 105, "symmetry": "B1g", "relative_intensity": null, "raman_active": true, "kinetic_energy": "O 98%", "motion": "turns SO₄ groups"}, {"frequency_cm-1": 112, "symmetry": "B1g", "relative_intensity": null, "raman_active": true, "kinetic_energy": "O 92%", "motion": "turns SO₄ groups"}, {"frequency_cm-1": 138, "symmetry": "B3g", "relative_intensity": null, "raman_active": true, "kinetic_energy": "O 81%, S 18%", "motion": "shifts SO₄ groups"}, {"frequency_cm-1": 142, "symmetry": "Ag", "relative_intensity": null, "raman_active": true, "kinetic_energy": "O 48%, Zr 41%"}, {"frequency_cm-1": 146, "symmetry": "B2u (∥ b)", "relative_intensity": 2, "raman_active": false, "kinetic_energy": "O 98%", "motion": "turns SO₄ groups"}, {"frequency_cm-1": 150, "symmetry": "B2g", "relative_intensity": null, "raman_active": true, "kinetic_energy": "O 98%", "motion": "turns SO₄ groups"}, {"frequency_cm-1": 163, "symmetry": "B3u (∥ a)", "relative_intensity": 0, "raman_active": false, "kinetic_energy": "O 92%", "motion": "turns SO₄ groups"}, {"frequency_cm-1": 167, "symmetry": "Ag", "relative_intensity": null, "raman_active": true, "kinetic_energy": "O 58%, Zr 24%, S 18%", "motion": "shifts SO₄ groups"}, {"frequency_cm-1": 170, "symmetry": "Au", "relative_intensity": null, "raman_active": false, "kinetic_energy": "O 75%, Zr 24%"}, {"frequency_cm-1": 174, "symmetry": "B2g", "relative_intensity": null, "raman_active": true, "kinetic_energy": "O 41%, Zr 39%, S 21%", "motion": "shifts SO₄ groups"}, {"frequency_cm-1": 182, "symmetry": "B1u (∥ c)", "relative_intensity": 0, "raman_active": false, "kinetic_energy": "O 65%, S 21%", "motion": "shifts SO₄ groups"}, {"frequency_cm-1": 186, "symmetry": "B3g", "relative_intensity": null, "raman_active": true, "kinetic_energy": "O 82%", "motion": "turns SO₄ groups"}, {"frequency_cm-1": 191, "symmetry": "Ag", "relative_intensity": null, "raman_active": true, "kinetic_energy": "O 69%, Zr 20%"}, {"frequency_cm-1": 194, "symmetry": "Au", "relative_intensity": null, "raman_active": false, "kinetic_energy": "O 72%, Zr 22%"}, {"frequency_cm-1": 194, "symmetry": "B2u (∥ b)", "relative_intensity": 14, "raman_active": false, "kinetic_energy": "O 73%, Zr 24%"}, {"frequency_cm-1": 201, "symmetry": "Au", "relative_intensity": null, "raman_active": false, "kinetic_energy": "O 99%", "motion": "turns SO₄ groups"}, {"frequency_cm-1": 206, "symmetry": "B3u (∥ a)", "relative_intensity": 12, "raman_active": false, "kinetic_energy": "O 63%, Zr 25%"}, {"frequency_cm-1": 210, "symmetry": "B1u (∥ c)", "relative_intensity": 25, "raman_active": false, "kinetic_energy": "O 51%, Zr 44%"}, {"frequency_cm-1": 211, "symmetry": "B2u (∥ b)", "relative_intensity": 15, "raman_active": false, "kinetic_energy": "O 74%, Zr 22%"}, {"frequency_cm-1": 217, "symmetry": "B3u (∥ a)", "relative_intensity": 0, "raman_active": false, "kinetic_energy": "O 78%, Zr 18%"}, {"frequency_cm-1": 219, "symmetry": "B1g", "relative_intensity": null, "raman_active": true, "kinetic_energy": "O 75%, S 22%", "motion": "shifts SO₄ groups"}, {"frequency_cm-1": 226, "symmetry": "B2g", "relative_intensity": null, "raman_active": true, "kinetic_energy": "O 73%, S 18%", "motion": "shifts SO₄ groups"}, {"frequency_cm-1": 238, "symmetry": "Ag", "relative_intensity": null, "raman_active": true, "kinetic_energy": "O 80%"}, {"frequency_cm-1": 244, "symmetry": "Au", "relative_intensity": null, "raman_active": false, "kinetic_energy": "O 90%", "motion": "shifts O₂ groups"}, {"frequency_cm-1": 247, "symmetry": "B1u (∥ c)", "relative_intensity": 0, "raman_active": false, "kinetic_energy": "O 88%", "motion": "shifts O₂ groups"}, {"frequency_cm-1": 250, "symmetry": "B2u (∥ b)", "relative_intensity": 3, "raman_active": false, "kinetic_energy": "O 98%", "motion": "turns SO₄ groups"}, {"frequency_cm-1": 252, "symmetry": "B1u (∥ c)", "relative_intensity": 0, "raman_active": false, "kinetic_energy": "O 86%", "motion": "turns SO₄ groups"}, {"frequency_cm-1": 255, "symmetry": "B3u (∥ a)", "relative_intensity": 0, "raman_active": false, "kinetic_energy": "O 75%"}, {"frequency_cm-1": 258, "symmetry": "B2g", "relative_intensity": null, "raman_active": true, "kinetic_energy": "O 56%, Zr 31%"}, {"frequency_cm-1": 266, "symmetry": "B2g", "relative_intensity": null, "raman_active": true, "kinetic_energy": "O 62%, Zr 35%"}, {"frequency_cm-1": 272, "symmetry": "Ag", "relative_intensity": null, "raman_active": true, "kinetic_energy": "O 76%, Zr 15%"}, {"frequency_cm-1": 286, "symmetry": "B1g", "relative_intensity": null, "raman_active": true, "kinetic_energy": "Zr 91%"}, {"frequency_cm-1": 291, "symmetry": "B3g", "relative_intensity": null, "raman_active": true, "kinetic_energy": "Zr 86%"}, {"frequency_cm-1": 313, "symmetry": "B3u (∥ a)", "relative_intensity": 18, "raman_active": false, "kinetic_energy": "O 61%, Zr 38%"}, {"frequency_cm-1": 320, "symmetry": "B2g", "relative_intensity": null, "raman_active": true, "kinetic_energy": "Zr 74%, O 20%"}, {"frequency_cm-1": 321, "symmetry": "Ag", "relative_intensity": null, "raman_active": true, "kinetic_energy": "Zr 82%, O 18%"}, {"frequency_cm-1": 338, "symmetry": "B1u (∥ c)", "relative_intensity": 8, "raman_active": false, "kinetic_energy": "O 52%, Zr 46%"}, {"frequency_cm-1": 378, "symmetry": "B1g", "relative_intensity": null, "raman_active": true, "kinetic_energy": "O 100%", "motion": "turns O₂ groups"}, {"frequency_cm-1": 382, "symmetry": "B3g", "relative_intensity": null, "raman_active": true, "kinetic_energy": "O 99%", "motion": "turns O₂ groups"}, {"frequency_cm-1": 402, "symmetry": "B2u (∥ b)", "relative_intensity": 32, "raman_active": false, "kinetic_energy": "O 94%", "motion": "shifts O₂ groups"}, {"frequency_cm-1": 406, "symmetry": "Au", "relative_intensity": null, "raman_active": false, "kinetic_energy": "O 92%", "motion": "shifts O₂ groups"}, {"frequency_cm-1": 417, "symmetry": "B2u (∥ b)", "relative_intensity": 13, "raman_active": false, "kinetic_energy": "O 98%", "motion": "bends SO₄ groups"}, {"frequency_cm-1": 427, "symmetry": "B1u (∥ c)", "relative_intensity": 0, "raman_active": false, "kinetic_energy": "O 99%", "motion": "bends SO₄ groups"}, {"frequency_cm-1": 428, "symmetry": "Au", "relative_intensity": null, "raman_active": false, "kinetic_energy": "O 99%", "motion": "bends SO₄ groups"}, {"frequency_cm-1": 433, "symmetry": "B3u (∥ a)", "relative_intensity": 0, "raman_active": false, "kinetic_energy": "O 100%", "motion": "bends SO₄ groups"}, {"frequency_cm-1": 436, "symmetry": "Ag", "relative_intensity": null, "raman_active": true, "kinetic_energy": "O 99%", "motion": "bends SO₄ groups"}, {"frequency_cm-1": 449, "symmetry": "B2g", "relative_intensity": null, "raman_active": true, "kinetic_energy": "O 96%", "motion": "bends SO₄ groups"}, {"frequency_cm-1": 451, "symmetry": "B3g", "relative_intensity": null, "raman_active": true, "kinetic_energy": "O 100%", "motion": "bends SO₄ groups"}, {"frequency_cm-1": 461, "symmetry": "B1g", "relative_intensity": null, "raman_active": true, "kinetic_energy": "O 100%", "motion": "bends SO₄ groups"}, {"frequency_cm-1": 485, "symmetry": "Ag", "relative_intensity": null, "raman_active": true, "kinetic_energy": "O 97%", "motion": "turns O₂ groups"}, {"frequency_cm-1": 485, "symmetry": "B2g", "relative_intensity": null, "raman_active": true, "kinetic_energy": "O 97%", "motion": "turns O₂ groups"}, {"frequency_cm-1": 575, "symmetry": "B3u (∥ a)", "relative_intensity": 9, "raman_active": false, "kinetic_energy": "O 90%", "motion": "shifts O₂ groups"}, {"frequency_cm-1": 589, "symmetry": "B1u (∥ c)", "relative_intensity": 25, "raman_active": false, "kinetic_energy": "O 86%", "motion": "shifts O₂ groups"}, {"frequency_cm-1": 607, "symmetry": "Au", "relative_intensity": null, "raman_active": false, "kinetic_energy": "O 68%, S 31%", "motion": "bends SO₄ groups"}, {"frequency_cm-1": 609, "symmetry": "B2u (∥ b)", "relative_intensity": 0, "raman_active": false, "kinetic_energy": "O 67%, S 31%", "motion": "bends SO₄ groups"}, {"frequency_cm-1": 610, "symmetry": "Ag", "relative_intensity": null, "raman_active": true, "kinetic_energy": "O 69%, S 31%", "motion": "bends SO₄ groups"}, {"frequency_cm-1": 613, "symmetry": "B1g", "relative_intensity": null, "raman_active": true, "kinetic_energy": "O 69%, S 29%", "motion": "bends SO₄ groups"}, {"frequency_cm-1": 613, "symmetry": "B3g", "relative_intensity": null, "raman_active": true, "kinetic_energy": "O 68%, S 30%", "motion": "bends SO₄ groups"}, {"frequency_cm-1": 619, "symmetry": "B1u (∥ c)", "relative_intensity": 0, "raman_active": false, "kinetic_energy": "O 72%, S 27%", "motion": "bends SO₄ groups"}, {"frequency_cm-1": 622, "symmetry": "B2g", "relative_intensity": null, "raman_active": true, "kinetic_energy": "O 66%, S 32%", "motion": "bends SO₄ groups"}, {"frequency_cm-1": 623, "symmetry": "B3u (∥ a)", "relative_intensity": 0, "raman_active": false, "kinetic_energy": "O 69%, S 29%", "motion": "bends SO₄ groups"}, {"frequency_cm-1": 631, "symmetry": "B1u (∥ c)", "relative_intensity": 0, "raman_active": false, "kinetic_energy": "O 69%, S 29%", "motion": "bends SO₄ groups"}, {"frequency_cm-1": 631, "symmetry": "Ag", "relative_intensity": null, "raman_active": true, "kinetic_energy": "O 70%, S 27%", "motion": "bends SO₄ groups"}, {"frequency_cm-1": 632, "symmetry": "B2g", "relative_intensity": null, "raman_active": true, "kinetic_energy": "O 74%, S 25%", "motion": "bends SO₄ groups"}, {"frequency_cm-1": 633, "symmetry": "B3u (∥ a)", "relative_intensity": 2, "raman_active": false, "kinetic_energy": "O 67%, S 31%", "motion": "bends SO₄ groups"}, {"frequency_cm-1": 892, "symmetry": "B3g", "relative_intensity": null, "raman_active": true, "kinetic_energy": "O 100%", "motion": "stretches O–O"}, {"frequency_cm-1": 892, "symmetry": "B1g", "relative_intensity": null, "raman_active": true, "kinetic_energy": "O 100%", "motion": "stretches O–O"}, {"frequency_cm-1": 900, "symmetry": "Ag", "relative_intensity": null, "raman_active": true, "kinetic_energy": "O 100%", "motion": "stretches O–O"}, {"frequency_cm-1": 900, "symmetry": "B2g", "relative_intensity": null, "raman_active": true, "kinetic_energy": "O 100%", "motion": "stretches O–O"}, {"frequency_cm-1": 1087, "symmetry": "B3u (∥ a)", "relative_intensity": 2, "raman_active": false, "kinetic_energy": "O 99%", "motion": "stretches S–O symmetrically"}, {"frequency_cm-1": 1096, "symmetry": "Ag", "relative_intensity": null, "raman_active": true, "kinetic_energy": "O 73%, S 27%", "motion": "stretches S–O"}, {"frequency_cm-1": 1096, "symmetry": "B1u (∥ c)", "relative_intensity": 13, "raman_active": false, "kinetic_energy": "O 90%", "motion": "stretches S–O"}, {"frequency_cm-1": 1096, "symmetry": "B2g", "relative_intensity": null, "raman_active": true, "kinetic_energy": "O 100%", "motion": "stretches S–O symmetrically"}, {"frequency_cm-1": 1111, "symmetry": "B2u (∥ b)", "relative_intensity": 100, "raman_active": false, "kinetic_energy": "O 58%, S 42%", "motion": "stretches S–O antisymmetrically"}, {"frequency_cm-1": 1113, "symmetry": "Ag", "relative_intensity": null, "raman_active": true, "kinetic_energy": "O 80%, S 19%", "motion": "stretches S–O"}, {"frequency_cm-1": 1114, "symmetry": "B3g", "relative_intensity": null, "raman_active": true, "kinetic_energy": "O 58%, S 42%", "motion": "stretches S–O antisymmetrically"}, {"frequency_cm-1": 1116, "symmetry": "Au", "relative_intensity": null, "raman_active": false, "kinetic_energy": "O 58%, S 42%", "motion": "stretches S–O antisymmetrically"}, {"frequency_cm-1": 1119, "symmetry": "B1g", "relative_intensity": null, "raman_active": true, "kinetic_energy": "O 58%, S 42%", "motion": "stretches S–O antisymmetrically"}, {"frequency_cm-1": 1121, "symmetry": "B2g", "relative_intensity": null, "raman_active": true, "kinetic_energy": "O 58%, S 42%", "motion": "stretches S–O antisymmetrically"}, {"frequency_cm-1": 1125, "symmetry": "B1u (∥ c)", "relative_intensity": 55, "raman_active": false, "kinetic_energy": "O 67%, S 33%", "motion": "stretches S–O antisymmetrically"}, {"frequency_cm-1": 1131, "symmetry": "B3u (∥ a)", "relative_intensity": 93, "raman_active": false, "kinetic_energy": "O 59%, S 41%", "motion": "stretches S–O antisymmetrically"}, {"frequency_cm-1": 1149, "symmetry": "Ag", "relative_intensity": null, "raman_active": true, "kinetic_energy": "O 62%, S 38%", "motion": "stretches S–O antisymmetrically"}, {"frequency_cm-1": 1199, "symmetry": "B1u (∥ c)", "relative_intensity": 34, "raman_active": false, "kinetic_energy": "O 62%, S 38%", "motion": "stretches S–O antisymmetrically"}, {"frequency_cm-1": 1218, "symmetry": "B3u (∥ a)", "relative_intensity": 12, "raman_active": false, "kinetic_energy": "O 62%, S 38%", "motion": "stretches S–O antisymmetrically"}, {"frequency_cm-1": 1279, "symmetry": "B2g", "relative_intensity": null, "raman_active": true, "kinetic_energy": "O 61%, S 39%", "motion": "stretches S–O antisymmetrically"}]}}, "structure": {"cell": {"a": 11.405, "b": 5.681, "c": 6.858}, "sites": [["Zr", "4c", 0.0705, 0.25, 0.1661], ["S", "4c", 0.3557, 0.25, 0.9544], ["O", "4c", 0.2525, 0.25, 0.0811], ["O", "4c", 0.4622, 0.25, 0.0749], ["O", "8d", 0.053, 0.0005, 0.9356], ["O", "8d", 0.1469, 0.5387, 0.331]], "relaxed_in": "r²SCAN", "starting_structure": "a calculated one from the Alexandria database"}, "ground_state": {"method": "r²SCAN", "program": "dft", "energy_above_hull_meV_per_atom": 91, "magnetic_order": "none"}, "notes_on_the_results": {"notes": ["The second strongest line, at 1131 cm⁻¹, is 93% as strong as the strongest, so a small error could make them change places. No line or strength counts as a value, since the structure is unstable.", "The Born charges, as means over directions and each element's atoms, are 5.58 for Zr, 4.60 for S and −1.70 for O. A line's dipole needn't follow from the mean Born charges, since their principal values run from −3.94 to −0.52 for O.", "An imaginary frequency means that in r²SCAN the crystal would distort along that vibration. Moving the atoms along the vibration at 112i cm⁻¹ would lower the space group to P2_1/c."]}, "run_times": {"this_property": ["r²SCAN DFPT Γ-point phonons, permittivity and Born charges with their ground state (32 atoms, 36 k-points, further k-points of its own for the field's response): 1.8 min on 16 vCPUs (Intel Xeon)."]}}